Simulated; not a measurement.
{"formula": "Ba8Pt5", "space_group": "Amm2", "property": "relaxed structure and formation energy", "method": {"name": "r²SCAN", "program": "our DFT code", "known_error": "On alloys and other crystals with few anions or none in our tests, it missed measured formation enthalpies by 0.05 eV per atom and volumes by 1.5% on average. Its competing phases and elements may have used any of our builds. Put on one zero, their energies agreed within 0.13 meV per atom in nine of ten, but about one magnetic run in fifty ended in another state."}, "notes": ["A learned potential took the relaxation's first steps, and DFT finished it. No distortion of lower symmetry was looked for, except any that an order of spins or orbitals brings, so the crystal may be unstable against one.", "The values with spin–orbit coupling rest on a further run, with no atom moved. All the others leave it out. In our tests on six compounds, our DFT code and VASP differed by 0.01 eV per atom on average in the coupling's effect on the formation energy.", "The hull is built from a list of measured and predicted phases of these elements, in the same method. Most of those were relaxed by a learned potential and then loosely by DFT, which in a few left the potential's cell as it was.", "In our tests the cohesive energies of 22 transition metals missed by 0.4 eV per atom on average, and a compound carries its elements' errors in proportion.", "The states at the Fermi level are averaged over about 0.1 eV.", "A label such as Ba1 counts that element's sites, in the structure's order.", "The formation energy is relative to bcc Ba and fcc Pt.", "Our list of phases has no other structure of this formula, so none was compared."], "structure": {"cell": {"a": 4.497, "b": 23.111, "c": 8.771}, "sites": [["Ba", "2a", 0, 0, 0], ["Ba", "2b", 0.5, 0, 0.3779], ["Ba", "4d", 0, 0.1037, 0.6459], ["Ba", "4d", 0, 0.2269, 0.3784], ["Ba", "4e", 0.5, 0.1484, 0.0665], ["Pt", "2b", 0.5, 0, 0.7433], ["Pt", "4d", 0, 0.0936, 0.2654], ["Pt", "4e", 0.5, 0.2141, 0.674]], "relaxed_in": "r²SCAN", "before_relaxation": {"source": "a calculated one from the Open Quantum Materials Database", "space_group": "Amm2", "cell": {"a": 4.512, "b": 23.272, "c": 8.829}, "sites": [["Ba", "2a", 0, 0, 0], ["Ba", "2b", 0.5, 0, 0.3755], ["Ba", "4d", 0, 0.1036, 0.6443], ["Ba", "4d", 0, 0.2271, 0.3735], ["Ba", "4e", 0.5, 0.1476, 0.0589], ["Pt", "2b", 0.5, 0, 0.7424], ["Pt", "4d", 0, 0.0938, 0.265], ["Pt", "4e", 0.5, 0.2138, 0.6648]]}}, "values": {"formation_energy_eV_per_atom": -0.729, "energy_above_hull_meV_per_atom": 47, "cohesive_energy_eV_per_atom": 4.17, "band_gap_eV": 0.0, "states_at_fermi_level_per_eV_per_atom": 0.45, "unenhanced_sommerfeld_coefficient_mJ_per_K2_per_mol_of_atoms": 1.05, "density_g_per_cm3": 7.56, "volume_Å3_per_atom": 35.06, "magnetic_order": "none", "formation_energy_with_spin_orbit_eV_per_atom": -0.675, "band_gap_with_spin_orbit_eV": 0.0, "states_at_fermi_level_with_spin_orbit_per_eV_per_atom": 0.47, "dimensions_of_bonding": 3, "is_polar": true, "nearest_neighbours_Å": {"Ba–Pt": 3.11}, "neighbours": {"Ba1": "4 Pt at 3.18 Å and 4 Ba (2 at 3.92 and 2 at 4.00 Å)", "Ba2": "5 Pt (1 at 3.21 and 4 at 3.27 Å) and 6 Ba (2 at 4.00 and 4 at 4.04 Å)", "Ba3": "5 Pt (1 at 3.35, 2 at 3.40 and 2 at 3.41 Å) and 4 Ba (1 at 3.69, 1 at 3.92 and 2 at 4.04 Å)", "Ba4": "5 Pt (2 at 3.18, 1 at 3.24 and 2 at 3.44 Å) and 5 Ba (1 at 3.69, 2 at 3.98 and 2 at 4.01 Å)", "Ba5": "4 Pt (2 at 3.11, 1 at 3.31 and 1 at 3.76 Å) and 4 Ba (2 at 3.98 and 2 at 4.01 Å)", "Pt1": "7 Ba (2 at 3.18, 1 at 3.21 and 4 at 3.40 Å)", "Pt2": "7 Ba at 3.11 to 3.35 Å", "Pt3": "8 Ba at 3.18 to 3.76 Å"}, "lowest_mixture_of_other_formulas": [{"formula": "Ba2Pt", "space_group": "R-3m", "share_of_atoms": 0.692, "formation_energy_eV_per_atom": -0.723, "structure_is_from": "Alexandria"}, {"formula": "BaPt", "space_group": "P6_3/mmc", "share_of_atoms": 0.308, "formation_energy_eV_per_atom": -0.893, "structure_is_from": "the Materials Project"}], "energy_above_that_mixture_meV_per_atom": 47}, "notes_on_the_results": {"notes": ["No lower state came from starting with parallel spins."]}, "run_times": {"relaxation_and_ground_state": ["The learned potential PET-MAD, first guess at the structure, which DFT may not use (13 atoms): 12 s on 4 vCPUs (AMD EPYC).", "Our DFT code, r²SCAN single point, 2 runs (13 atoms, spin-polarised): 10 s (25 k-points) and 15 s (64 k-points, light settings) on 16 vCPUs (AMD EPYC).", "Our DFT code, r²SCAN single point, 2 runs (13 atoms, 64 k-points, light settings): 25 s and 36 s (spin-polarised) on 4 vCPUs.", "Our DFT code, r²SCAN relaxation, 2 runs (13 atoms, 112 k-points): 52 s (2 steps) and 88 s (5 steps) on 4 vCPUs (Intel Xeon).", "Our DFT code, r²SCAN relaxation (13 atoms, 216 k-points, 2 steps): 26 s on 16 vCPUs (Intel Xeon).", "Our DFT code, r²SCAN single point with band energies (13 atoms, 112 k-points, bands at 96 k-points): 1.7 min on 4 vCPUs (Intel Xeon 6975P-C).", "Our DFT code, r²SCAN single point with density of states (13 atoms, 56 k-points, 448-point k-mesh for the density of states): 3 s on one H100 GPU.", "Our DFT code, r²SCAN+SOC single point with density of states (13 atoms, 56 k-points, 448-point k-mesh for the density of states): 6 s on one H100 GPU.", "Together these used 34 vCPU-minutes and 9 s of an H100."]}}